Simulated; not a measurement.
{"formula": "NaLaMgTeO6", "space_group": "P2_1/m", "property": "infrared spectrum", "method": {"name": "r²SCAN, from the harmonic vibrations at Γ and the Born charges", "program": "dft", "known_error": "In our tests of r²SCAN on 200 measured infrared and Raman lines of 41 crystals, half of the frequencies were within 1.6% and nine in ten within 7%, soft ones worst, but no intensity was compared with a measurement."}, "notes": ["By symmetry, the optical modes are 18Ag + 12Bg, seen in Raman spectra alone; and 11Au + 16Bu, seen in infrared spectra alone.", "Only a few kinds of bond are examined in naming a mode's motion, so it may also stretch others.", "The lines are at their harmonic, transverse frequencies, and a negative one is imaginary. Stability away from Γ wasn't calculated. Intensities are areas, averaged over directions and for a mole of the formula as it's written. A relative one has the largest as 100, and is null where symmetry forbids the line. Brackets give the direction of the field that is absorbed. Only the main shares of the kinetic energy are given.", "The values leave out spin–orbit coupling.", "The remaining notes are on the crystal's structure and ground state.", "The gap in r²SCAN is typically 20 to 30% too narrow, by our tests."], "caution": "Some of these results are doubtful; see the notes after them.", "structure": {"cell": {"a": 5.569, "b": 5.542, "c": 7.86, "beta": 90.29}, "sites": [["Na", "2e", 0.2364, 0.25, 0.4993], ["La", "2e", 0.2451, 0.25, 0.0012], ["Mg", "2e", 0.7484, 0.25, 0.2682], ["Te", "2e", 0.7445, 0.25, 0.7434], ["O", "2e", 0.6695, 0.25, 0.5132], ["O", "2e", 0.8069, 0.25, 0.9931], ["O", "4f", 0.0162, 0.5051, 0.2662], ["O", "4f", 0.4951, 0.509, 0.2008]], "relaxed_in": "r²SCAN", "starting_structure": "a calculated one from the Materials Project"}, "values": {"infrared_active_lines": 27, "strongest_line_cm-1": null, "as_calculated_for_the_unstable_structure": {"strongest_line_cm-1": 320, "its_intensity_km_per_mol": 753, "total_intensity_km_per_mol": 6518, "highest_polar_longitudinal_frequency_cm-1": 861, "lines": [{"frequency_cm-1": -76, "symmetry": "Bg", "relative_intensity": null, "raman_active": true, "kinetic_energy": "O 94%"}, {"frequency_cm-1": -55, "symmetry": "Au (∥ b)", "relative_intensity": 5, "raman_active": false, "kinetic_energy": "O 78%, La 15%"}, {"frequency_cm-1": 42, "symmetry": "Bg", "relative_intensity": null, "raman_active": true, "kinetic_energy": "O 93%"}, {"frequency_cm-1": 78, "symmetry": "Au (∥ b)", "relative_intensity": 27, "raman_active": false, "kinetic_energy": "Na 78%, O 19%"}, {"frequency_cm-1": 95, "symmetry": "Bg", "relative_intensity": null, "raman_active": true, "kinetic_energy": "Na 81%"}, {"frequency_cm-1": 97, "symmetry": "Ag", "relative_intensity": null, "raman_active": true, "kinetic_energy": "La 69%"}, {"frequency_cm-1": 126, "symmetry": "Bu (⊥ b)", "relative_intensity": 27, "raman_active": false, "kinetic_energy": "Na 62%, La 18%"}, {"frequency_cm-1": 128, "symmetry": "Bg", "relative_intensity": null, "raman_active": true, "kinetic_energy": "La 69%"}, {"frequency_cm-1": 129, "symmetry": "Ag", "relative_intensity": null, "raman_active": true, "kinetic_energy": "La 34%, O 29%, Na 20%"}, {"frequency_cm-1": 130, "symmetry": "Ag", "relative_intensity": null, "raman_active": true, "kinetic_energy": "Na 40%, Te 26%, O 25%"}, {"frequency_cm-1": 135, "symmetry": "Ag", "relative_intensity": null, "raman_active": true, "kinetic_energy": "Na 59%, La 34%"}, {"frequency_cm-1": 141, "symmetry": "Bu (⊥ b)", "relative_intensity": 18, "raman_active": false, "kinetic_energy": "Na 57%, La 29%"}, {"frequency_cm-1": 143, "symmetry": "Au (∥ b)", "relative_intensity": 23, "raman_active": false, "kinetic_energy": "La 47%, O 38%"}, {"frequency_cm-1": 151, "symmetry": "Bg", "relative_intensity": null, "raman_active": true, "kinetic_energy": "Te 44%, O 36%"}, {"frequency_cm-1": 165, "symmetry": "Bu (⊥ b)", "relative_intensity": 45, "raman_active": false, "kinetic_energy": "Na 45%, La 21%, O 17%"}, {"frequency_cm-1": 165, "symmetry": "Ag", "relative_intensity": null, "raman_active": true, "kinetic_energy": "Na 40%, Te 20%, O 16%"}, {"frequency_cm-1": 180, "symmetry": "Ag", "relative_intensity": null, "raman_active": true, "kinetic_energy": "La 32%, Te 29%, O 20%"}, {"frequency_cm-1": 183, "symmetry": "Bu (⊥ b)", "relative_intensity": 2, "raman_active": false, "kinetic_energy": "La 51%, Na 18%, O 16%"}, {"frequency_cm-1": 188, "symmetry": "Au (∥ b)", "relative_intensity": 3, "raman_active": false, "kinetic_energy": "O 91%"}, {"frequency_cm-1": 207, "symmetry": "Ag", "relative_intensity": null, "raman_active": true, "kinetic_energy": "O 42%, Te 34%, Mg 17%"}, {"frequency_cm-1": 240, "symmetry": "Bu (⊥ b)", "relative_intensity": 5, "raman_active": false, "kinetic_energy": "O 70%, Mg 15%"}, {"frequency_cm-1": 255, "symmetry": "Au (∥ b)", "relative_intensity": 0, "raman_active": false, "kinetic_energy": "O 89%"}, {"frequency_cm-1": 259, "symmetry": "Bg", "relative_intensity": null, "raman_active": true, "kinetic_energy": "O 68%, Mg 31%"}, {"frequency_cm-1": 290, "symmetry": "Au (∥ b)", "relative_intensity": 4, "raman_active": false, "kinetic_energy": "O 98%"}, {"frequency_cm-1": 304, "symmetry": "Ag", "relative_intensity": null, "raman_active": true, "kinetic_energy": "O 61%, Mg 31%"}, {"frequency_cm-1": 307, "symmetry": "Bu (⊥ b)", "relative_intensity": 37, "raman_active": false, "kinetic_energy": "O 78%, Mg 17%"}, {"frequency_cm-1": 313, "symmetry": "Ag", "relative_intensity": null, "raman_active": true, "kinetic_energy": "Mg 65%, O 31%", "motion": "stretches Mg–O"}, {"frequency_cm-1": 318, "symmetry": "Bg", "relative_intensity": null, "raman_active": true, "kinetic_energy": "O 76%, Mg 18%"}, {"frequency_cm-1": 320, "symmetry": "Au (∥ b)", "relative_intensity": 100, "raman_active": false, "kinetic_energy": "Mg 62%, O 36%", "motion": "stretches Mg–O"}, {"frequency_cm-1": 324, "symmetry": "Bu (⊥ b)", "relative_intensity": 54, "raman_active": false, "kinetic_energy": "O 47%, Mg 46%"}, {"frequency_cm-1": 327, "symmetry": "Ag", "relative_intensity": null, "raman_active": true, "kinetic_energy": "O 59%, Mg 32%"}, {"frequency_cm-1": 335, "symmetry": "Bg", "relative_intensity": null, "raman_active": true, "kinetic_energy": "O 79%, Mg 20%"}, {"frequency_cm-1": 346, "symmetry": "Bu (⊥ b)", "relative_intensity": 85, "raman_active": false, "kinetic_energy": "Mg 52%, O 43%", "motion": "stretches Mg–O"}, {"frequency_cm-1": 371, "symmetry": "Bu (⊥ b)", "relative_intensity": 11, "raman_active": false, "kinetic_energy": "O 47%, Mg 31%, Te 22%"}, {"frequency_cm-1": 377, "symmetry": "Au (∥ b)", "relative_intensity": 26, "raman_active": false, "kinetic_energy": "O 43%, Te 34%, Mg 23%"}, {"frequency_cm-1": 378, "symmetry": "Au (∥ b)", "relative_intensity": 13, "raman_active": false, "kinetic_energy": "O 94%"}, {"frequency_cm-1": 399, "symmetry": "Bu (⊥ b)", "relative_intensity": 81, "raman_active": false, "kinetic_energy": "O 52%, Te 30%, Mg 17%"}, {"frequency_cm-1": 416, "symmetry": "Bg", "relative_intensity": null, "raman_active": true, "kinetic_energy": "O 52%, Te 20%, Mg 20%"}, {"frequency_cm-1": 424, "symmetry": "Bg", "relative_intensity": null, "raman_active": true, "kinetic_energy": "O 93%"}, {"frequency_cm-1": 427, "symmetry": "Ag", "relative_intensity": null, "raman_active": true, "kinetic_energy": "O 82%"}, {"frequency_cm-1": 432, "symmetry": "Bu (⊥ b)", "relative_intensity": 39, "raman_active": false, "kinetic_energy": "O 81%"}, {"frequency_cm-1": 438, "symmetry": "Ag", "relative_intensity": null, "raman_active": true, "kinetic_energy": "O 89%"}, {"frequency_cm-1": 456, "symmetry": "Ag", "relative_intensity": null, "raman_active": true, "kinetic_energy": "O 80%"}, {"frequency_cm-1": 485, "symmetry": "Bu (⊥ b)", "relative_intensity": 2, "raman_active": false, "kinetic_energy": "O 99%"}, {"frequency_cm-1": 514, "symmetry": "Ag", "relative_intensity": null, "raman_active": true, "kinetic_energy": "O 81%"}, {"frequency_cm-1": 527, "symmetry": "Ag", "relative_intensity": null, "raman_active": true, "kinetic_energy": "O 93%", "motion": "stretches Te–O"}, {"frequency_cm-1": 588, "symmetry": "Bg", "relative_intensity": null, "raman_active": true, "kinetic_energy": "O 99%", "motion": "stretches Te–O and Mg–O"}, {"frequency_cm-1": 589, "symmetry": "Au (∥ b)", "relative_intensity": 4, "raman_active": false, "kinetic_energy": "O 100%", "motion": "stretches Te–O and Mg–O"}, {"frequency_cm-1": 609, "symmetry": "Bu (⊥ b)", "relative_intensity": 29, "raman_active": false, "kinetic_energy": "O 96%", "motion": "stretches Te–O"}, {"frequency_cm-1": 682, "symmetry": "Ag", "relative_intensity": null, "raman_active": true, "kinetic_energy": "O 92%", "motion": "stretches Te–O"}, {"frequency_cm-1": 685, "symmetry": "Bu (⊥ b)", "relative_intensity": 62, "raman_active": false, "kinetic_energy": "O 93%", "motion": "stretches Te–O"}, {"frequency_cm-1": 689, "symmetry": "Au (∥ b)", "relative_intensity": 84, "raman_active": false, "kinetic_energy": "O 91%", "motion": "stretches Te–O"}, {"frequency_cm-1": 691, "symmetry": "Bg", "relative_intensity": null, "raman_active": true, "kinetic_energy": "O 91%", "motion": "stretches Te–O"}, {"frequency_cm-1": 746, "symmetry": "Ag", "relative_intensity": null, "raman_active": true, "kinetic_energy": "O 94%", "motion": "stretches Te–O"}, {"frequency_cm-1": 765, "symmetry": "Bu (⊥ b)", "relative_intensity": 14, "raman_active": false, "kinetic_energy": "O 98%", "motion": "stretches Te–O and Mg–O"}, {"frequency_cm-1": 805, "symmetry": "Ag", "relative_intensity": null, "raman_active": true, "kinetic_energy": "O 95%", "motion": "stretches Te–O"}, {"frequency_cm-1": 811, "symmetry": "Bu (⊥ b)", "relative_intensity": 63, "raman_active": false, "kinetic_energy": "O 94%", "motion": "stretches Te–O and Mg–O"}]}}, "ground_state": {"method": "r²SCAN", "program": "dft", "energy_above_hull_meV_per_atom": 0, "magnetic_order": "none"}, "notes_on_the_results": {"notes": ["The second strongest line, at 346 cm⁻¹, is 85% as strong as the strongest, so a small error could make them change places. No line or strength counts as a value, since the structure is unstable.", "The Born charges, as means over directions and each element's atoms, are 1.21 for Na, 3.96 for La, 2.43 for Mg, 4.61 for Te and −2.03 for O. A line's dipole needn't follow from the mean Born charges, since their principal values run from 3.13 to 4.53 for La and from −2.97 to −1.32 for O.", "An imaginary frequency means that in r²SCAN the crystal would distort along that vibration. Moving the atoms along the vibration at 76i cm⁻¹ would lower the space group to P-1."]}, "run_times": {"this_property": ["r²SCAN DFPT Γ-point phonons, permittivity and Born charges with their ground state (20 atoms, 36 k-points, further k-points of its own for the field's response): 44 s on 16 vCPUs (AMD EPYC)."]}}